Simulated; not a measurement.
{"formula": "Na3Sb3O6(AsO4)2", "space_group": "P2_1/c", "property": "elastic stiffness", "method": {"name": "r²SCAN, from the stresses under strains of about 1% with the atoms relaxed, at 0 K", "program": "dft", "known_error": "In our tests of r²SCAN on semiconductors and insulators without moments, the bulk modulus was typically 6% from the measured one (167 crystals), and the shear modulus 4%, mostly too high (57)."}, "notes": ["The constants are the independent ones, in Voigt's notation, with x along a and y in the plane of a and b.", "The first three moduli are a polycrystal's, as Hill's means of Reuss's and Voigt's bounds, and they give the sound speeds and the Debye temperature. The hydrostatic bulk modulus is a single crystal's, in the limit of zero pressure. The minimum conductivity is Cahill's estimate of what vibrations alone would carry in the same solid fully disordered, at high temperature, and isn't the crystal's.", "An elastically stable crystal can still have unstable vibrations.", "The values leave out spin–orbit coupling.", "The remaining notes are on the crystal's structure and ground state.", "The gap in r²SCAN is typically 20 to 30% too narrow, by our tests."], "values": {"bulk_modulus_GPa": 94.0, "shear_modulus_GPa": 57.9, "young_modulus_GPa": 144, "poisson_ratio": 0.24, "elastically_stable": true, "elastic_constants_GPa": {"C11": 191, "C12": 19.7, "C13": 51.5, "C22": 226, "C23": 65.5, "C33": 172, "C44": 74.0, "C55": 51.6, "C66": 37.5, "C15": 6.1, "C25": -15.8, "C35": -28.5, "C46": -11.8}, "density_g_per_cm3": 4.76, "hydrostatic_bulk_modulus_GPa": 92.2, "bulk_modulus_bounds_GPa": [92.2, 95.8], "shear_modulus_bounds_GPa": [53.0, 62.8], "universal_anisotropy_index": 0.96, "bulk_over_shear_modulus": 1.62, "young_moduli_along_x_y_z_GPa": [171, 200, 128], "linear_compressibilities_along_x_y_z_per_TPa": [3.75, 3.15, 3.95], "longitudinal_sound_speed_km_per_s": 6.0, "transverse_sound_speed_km_per_s": 3.49, "mean_sound_speed_km_per_s": 3.87, "debye_temperature_K": 492, "minimum_lattice_thermal_conductivity_W_per_m_K": 1.3}, "structure": {"cell": {"a": 6.469, "b": 7.284, "c": 12.533, "beta": 107.37}, "sites": [["Na", "2a", 0, 0, 0], ["Na", "4e", 0.4613, 0.2117, 0.0671], ["Sb", "2c", 0, 0, 0.5], ["Sb", "4e", 0.0232, 0.2408, 0.253], ["As", "4e", 0.416, 0.7348, 0.161], ["O", "4e", 0.0335, 0.7028, 0.9053], ["O", "4e", 0.0661, 0.006, 0.8022], ["O", "4e", 0.1016, 0.1884, 0.4155], ["O", "4e", 0.2945, 0.7259, 0.762], ["O", "4e", 0.3171, 0.5322, 0.0938], ["O", "4e", 0.3301, 0.1893, 0.2557], ["O", "4e", 0.3895, 0.5968, 0.571]], "relaxed_in": "r²SCAN", "starting_structure": "a calculated one from the Materials Project"}, "ground_state": {"method": "r²SCAN", "program": "dft", "energy_above_hull_meV_per_atom": 0, "magnetic_order": "none"}, "run_times": {"this_property": ["r²SCAN relaxation in a fixed cell for the elastic constants, 9 runs (44 atoms, 36 k-points): from 21 s (4 steps) to 1.8 min (6 steps) on 16 vCPUs, summing to 9.4 min."]}}